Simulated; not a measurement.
{"formula": "Ca3Al2N4", "space_group": "P2_12_12_1", "property": "band gap", "method": {"name": "HSE06, without phonons or spin–orbit coupling, but for the values that name the coupling", "program": "dft", "known_error": "In our tests on 150 semiconductors to which it gave 1 to 4 eV, HSE06 missed the measured gap by 0.3 eV on average, and was up to about 1 eV too narrow in ionic ones."}, "notes": ["HSE06's band edges were sought on its k-mesh, at points where the ground state's bands lie at or near their edges, and where its own levels pointed to a narrower gap. So a place that symmetry doesn't fix is usually taken from those bands, and is only rough.", "Coordinates of k are in the reciprocal axes of the conventional cell."], "structure": {"cell": {"a": 5.809, "b": 10.668, "c": 15.826}, "sites": [["Ca", "4a", 0.0022, 0.0105, 0.4265], ["Ca", "4a", 0.0327, 0.5093, 0.6799], ["Ca", "4a", 0.0368, 0.9719, 0.2038], ["Ca", "4a", 0.2077, 0.7586, 0.5617], ["Ca", "4a", 0.222, 0.7326, 0.9412], ["Ca", "4a", 0.2394, 0.7361, 0.3332], ["Al", "4a", 0.0074, 0.0183, 0.6309], ["Al", "4a", 0.0137, 0.9911, 0.0069], ["Al", "4a", 0.2368, 0.2436, 0.6283], ["Al", "4a", 0.2447, 0.7503, 0.7486], ["N", "4a", 0.0194, 0.1664, 0.7035], ["N", "4a", 0.0226, 0.2081, 0.328], ["N", "4a", 0.1186, 0.3651, 0.1724], ["N", "4a", 0.1197, 0.3727, 0.5656], ["N", "4a", 0.1289, 0.8872, 0.6907], ["N", "4a", 0.1293, 0.1265, 0.9421], ["N", "4a", 0.2183, 0.526, 0.4113], ["N", "4a", 0.2254, 0.0956, 0.5553]], "relaxed_in": "r²SCAN", "starting_structure": "a measured one from the Crystallography Open Database"}, "values": {"band_gap_eV": 3.35, "gap_type": "indirect", "valence_top_at": "near k = (0.3, 0.26, 0.08)", "conduction_bottom_at": "Γ", "least_direct_gap_eV": 3.39, "least_direct_gap_at": "Γ", "band_gap_with_spin_orbit_eV": 3.35}, "ground_state": {"method": "r²SCAN", "program": "dft", "energy_above_hull_meV_per_atom": 0, "band_gap_eV": 2.75, "magnetic_order": "none"}, "notes_on_the_results": {"notes": ["Spin–orbit coupling doesn't change the gap in r²SCAN on this structure, and so is taken not to change HSE06's."]}, "run_times": {"this_property": ["HSE06 single point with band energies (72 atoms, 6 k-points, bands at 8 k-points): 86 s on 32 vCPUs (AMD EPYC).", "r²SCAN+SOC single point with band energies (72 atoms, 12 k-points, with a search for the band edges over many further k-points): 11 min on 16 vCPUs (AMD EPYC).", "Together these used 3.6 vCPU-hours.", "Of these, the runs added for a study of the band edges with spin–orbit coupling (methods run: r²SCAN+SOC) used 2.9 vCPU-hours.", "A calculation may also rest on runs that weren't added for it."]}}